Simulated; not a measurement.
{"formula": "Na14Cd2O9", "space_group": "P-3", "property": "point defect", "of": {"defect": "O vacancy", "site": ["O", "1a", 0, 0, 0]}, "method": {"name": "DD-RSH-CAM supercell at one k-point, with the atoms held where r²SCAN left them after a search in PBEsol, and corrected for its size", "program": "VASP 6.6.1, with our DFT code for the band gap and the permittivities, and pydefect 0.10.1 for the correction", "known_error": "Seven anion vacancies' levels were 0.2 eV from measured ones on average."}, "notes": ["In our tests on nine oxides of Zn, Cd or main-group metals, DD-RSH-CAM's gap was always wider than the measured one, by 0.7 eV on average. So this gap may be too wide, and levels may lie nearer one edge or both than is given.", "The remaining notes are on the crystal's structure and ground state.", "The gap of an oxide of Zn, Cd, In or tetravalent Sn in r²SCAN is often half the real one."], "caution": "Some of these results are doubtful; see the notes after them.", "structure": {"cell": {"a": 6.728, "c": 9.374}, "sites": [["Na", "2c", 0, 0, 0.2539], ["Na", "6g", 0.0411, 0.3583, 0.0922], ["Na", "6g", 0.0609, 0.6867, 0.4094], ["Cd", "2d", "1/3", "2/3", 0.7403], ["O", "1a", 0, 0, 0], ["O", "2d", "1/3", "2/3", 0.9753], ["O", "6g", 0.0388, 0.6947, 0.6598]], "relaxed_in": "r²SCAN", "starting_structure": "a calculated one from the Materials Project"}, "values": {"host_band_gap_eV": 4.87, "stable_charges": [2, 1, 0], "further_charges_may_be_stable": true, "transition_levels": [{"charges": "+2/+1", "above_valence_band_eV": 2.84, "below_conduction_band_eV": 2.03}, {"charges": "+1/0", "above_valence_band_eV": 3.88, "below_conduction_band_eV": 0.99}]}, "ground_state": {"method": "r²SCAN", "program": "our DFT code", "energy_above_hull_meV_per_atom": 2, "magnetic_order": "none"}, "notes_on_the_results": {"notes": ["Charges from +2 to 0 were calculated, in a supercell of 75 atoms whose images lie 11.5 Å apart. There, at one mean-value k-point, away from Γ, VASP relaxed eight defect structures with PBEsol, and then, with r²SCAN, the best at each charge that the defect held. A relaxation stops, often at its first step in the second functional, once it is predicted to gain under 4 meV more in the first or 8 meV in the second, and that gain is counted. One that runs out of steps may have up to 50 meV left. The size correction (after Kumagai and Oba) uses a static permittivity of 6.6 to 7.7 by axis. Of three sites it is on the one that is lowest at a charge of +2, by 0.24 and 0.48 eV in PBEsol. Its other charges were started only there, and on another site its levels may differ.", "VASP then ran DD-RSH-CAM on three of the defect's structures and on the perfect cell, with the atoms held. Those are the states that were stable in r²SCAN or might become so, and the hybrid hasn't tested any other charge. The valence-band top is the perfect cell's highest level, moved by r²SCAN's step from its k-point to the true top, and the gap of 4.9 eV is DD-RSH-CAM's by our DFT code. DD-RSH-CAM's share of exact exchange falls from 100% at short range to 32% at long range, which is the inverse of the crystal's electronic permittivity, and is half way between at 0.4 Å.", "As the Fermi level rises through the gap, the defect's charge goes from +2 to +1, then 0. (+2/+1) lies 2.84 eV above the valence-band top and 2.03 eV below the conduction-band bottom. (+1/0) lies 3.88 eV above the valence-band top and 0.99 eV below the conduction-band bottom. No negative state was found to be stable in the gap.", "Counting from the valence-band top, the study from r²SCAN's energies, in HSE06's gap of 2.9 eV, has (+2/+1) at 1.50 eV; (+1/0) at 2.50 eV. That puts (+2/+1) 1.39 eV and (+1/0) 0.38 eV below HSE06's conduction-band bottom.", "At a charge of +2, its 8 nearest Na (at first 2.38 to 2.44 Å away) move about 0.45 Å outwards. At a charge of +1, with one unpaired electron, its 8 nearest Na (at first 2.38 to 2.44 Å away) move about 0.25 Å outwards. At a charge of 0, its 8 nearest Na (at first 2.38 to 2.44 Å away) move about 0.2 Å outwards.", "No run was made at a negative charge, since the search stops where PBEsol shows no level of the defect's own for more electrons, so such a state isn't ruled out."]}, "run_times": {"this_property": ["Our DFT code, r²SCAN DFPT permittivity and Born charges with their ground state (25 atoms, 48 k-points, further k-points of its own for the field's response): 54 s on 16 vCPUs (AMD EPYC).", "Our DFT code, RPA@r²SCAN dielectric matrix at one q-point with its ground state (25 atoms, 4 k-points, 1,533 empty bands, 150 eV screening cutoff): 84 s on 16 vCPUs (Intel Xeon).", "Our DFT code, DD-RSH-CAM single point (25 atoms, 24 k-points): 91 s on 16 vCPUs (Intel Xeon).", "Our DFT code, r²SCAN single point (25 atoms, 24 k-points): 13 s on 4 vCPUs (AMD EPYC).", "Our DFT code, HSE06 single point (25 atoms, 24 k-points): 55 s on 16 vCPUs (AMD EPYC).", "Our DFT code, r²SCAN single point with band energies (25 atoms, 48 k-points, bands at 4 k-points): 16 s on 4 vCPUs (AMD EPYC).", "Our DFT code, r²SCAN DFPT Γ-point phonons, permittivity and Born charges with their ground state (25 atoms, 48 k-points, further k-points of its own for the field's response): 73 s on 16 vCPUs (AMD EPYC).", "pydefect, finite-size charge corrections, 10 runs: 2 to 3 s each on 4 vCPUs (AMD EPYC), summing to 22 s.", "Its runs, timed or not, include those on the perfect crystal, and the semilocal search for the defect's structures."]}}